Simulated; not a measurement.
{"formula": "Sc2Zn3Ga", "space_group": "Pmm2", "property": "orbital make-up of the electronic states", "method": {"name": "r²SCAN, with Löwdin's projections of the states", "program": "our DFT code", "known_error": "In our tests on 61 crystals, our DFT code and VASP agreed within 0.05 eV on a centre and 1 point on a share nine times in ten, but another choice of orbitals often changes a share by 10 to 60% of itself, and typically moves a centre by 0.1 eV, or by 0.3 for an early metal's d and 0.7 for a metal's p."}, "notes": ["Our DFT code projects the states on free atoms' orbitals, made orthogonal by Löwdin's method, and our own script averages over energy, so counts and shares are approximate.", "A shell's centre is the mean energy of the middle 80% of its filled states, over all its element's atoms, and its marks are the means around their 10% and 90% points. Its count includes its share of the bonds, so a formally empty shell has one too.", "In our tests against measurement (in arXiv:1505.05245 and arXiv:2007.11150), r²SCAN put the d states of Zn and Cd 1.6 to 3.2 eV too high.", "Energies are from the Fermi level, and states are counted down to −17 eV. A shell may have gaps between its marks, so its centre is a mean and needn't be a level. Weight in a distant band can pull a mark far out, and the centre too.", "Densities of states are of both spins, and are converged to about 5%, except beside narrow peaks and in dips. Those at the Fermi level are averaged over about 0.1 eV, so beside a steep edge they take in its tail.", "The rest of the states lies in shells that aren't named, such as most elements' outer s, or in no orbital, as between the atoms. Most metals' empty p shells aren't projected on, so their neighbours' counts and shares take in part of that weight.", "The d shell of Sc is wide enough to take in part of the neighbours' states, so its weight in the filled states and at the Fermi level can be too high."], "caution": "The crystal's structure or ground state is in some doubt; see the notes after the results.", "values": {"filled_shells": {"Sc 3d": {"electrons_per_atom": 2.1, "centre_eV": -1.69, "lower_mark_eV": -5.6, "upper_mark_eV": -0.2}, "Zn 3d": {"electrons_per_atom": 9.9, "centre_eV": -7.42, "lower_mark_eV": -7.9, "upper_mark_eV": -6.9}, "Ga 4s": {"electrons_per_atom": 1.3, "centre_eV": -6.78, "lower_mark_eV": -9.0, "upper_mark_eV": -2.9}, "Ga 4p": {"electrons_per_atom": 3.0, "centre_eV": -2.75, "lower_mark_eV": -6.6, "upper_mark_eV": -0.8}}, "states_at_the_fermi_level_per_eV_per_atom": 0.51, "mean_states_per_eV_per_atom_in_ranges_from_the_fermi_level": {"−1.5 to 0 eV": 0.54, "−0.3 to 0 eV": 0.56, "0 to 0.3 eV": 0.54, "0 to 1.5 eV": 0.46}, "shares_at_the_fermi_level_percent": {"Sc 3d": 67, "Ga 4p": 8, "Zn 3d": 1, "the rest": 23}, "states_at_the_fermi_level_per_eV_per_atom_of_its_element": {"Sc 3d": 1.03, "Zn 3d": 0.015, "Ga 4s": 0.013, "Ga 4p": 0.24}}, "structure": {"cell": {"a": 3.216, "b": 4.297, "c": 7.455}, "sites": [["Sc", "1a", 0, 0, 0], ["Sc", "1b", 0, 0.5, 0.4999], ["Zn", "1c", 0.5, 0, 0.3372], ["Zn", "1c", 0.5, 0, 0.6681], ["Zn", "1d", 0.5, 0.5, 0.8298], ["Ga", "1d", 0.5, 0.5, 0.1651]], "relaxed_in": "r²SCAN", "starting_structure": "a calculated one from the Open Quantum Materials Database"}, "ground_state": {"method": "r²SCAN", "program": "our DFT code", "energy_above_hull_meV_per_atom": 19, "magnetic_order": "ferromagnetic", "kind_of_order_is_decided_in_this_method": false}, "notes_on_the_results": {"notes": ["Within 1.5 eV of the Fermi level the density of states, per eV and atom and averaged over about 0.1 eV, is highest (0.62) at −1.15 eV. Within 1.5 eV of the Fermi level it is lowest (0.34) at +1.25 eV.", "The remaining notes are on the crystal's structure and ground state.", "The magnetic order is undecided, since a rougher run with opposed spins, which are slight within the atomic spheres, ended near or below parallel spins and wasn't followed up. DFT often gives a metal weak moments that the real one lacks, so this one's may not be real."]}, "run_times": {"this_property": ["Our DFT code, r²SCAN single point with density of states (6 atoms, 440 k-points, 2,700-point k-mesh for the density of states, spin-polarised): 52 s on 16 vCPUs (AMD EPYC)."]}}